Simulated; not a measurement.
{"material": "amorphous In₅₉Sn₄₁ oxide", "family": "amorphous oxide semiconductors", "design": {"base": "Sn", "second": "In", "second_percent": 59, "third": null, "third_percent": 0, "fourth": null, "fourth_percent": 0}, "nominal_atomic_percent": {"In": 21.81, "O": 63.03, "Sn": 15.16}, "method": "One cell of this glass, which learned potentials quenched from the melt and DFT then relaxed. One cell's values scatter about the glass's. Springs kept the hot anions from pairing. So fast a quench leaves more disorder than a real glass has, and the composition may really crystallise or unmix. VASP then calculated the cells in r²SCAN+rVV10 at one k-point, without spin. A cell counts as relaxed if no force is over 0.15 eV/Å. A learned potential proposes how the ions follow a strain or a field, and directions in which it slides are pinned. That can leave one cell's modulus a fifth too high. The moduli are Voigt's averages, an upper bound. Neighbours are counted within 1.32 times the cation's usual distance to its three nearest anions, and their means are over the cations. The mean bond length averages each kind of bond's median. The formation energy is from the elements' crystals and molecules, whose runs had their own cutoff and k-meshes, with no correction. The electrons' responses are plain r²SCAN's. The spectrum is of independent electrons on a finer mesh, with the empty bands raised by HSE06's shift. Tauc's line is fitted where α is 30,000 to 200,000 per cm, and no gap is given where it ends well below the cells' lowest transitions. The index is at 633 nm, from ε∞ in a finite field, with that spectrum's dispersion.", "check_against_measurements": {"summary": "Against measurements on dense films and bulk glasses of oxides and oxynitrides, this method's mean error, and its root-mean-square error in a change, were: density 1% low and 5% (45 cases); Young's modulus 18% low and 21% (29 cases); index 1% high and 3% (34 cases); dielectric constant κ 3% low and 37% (76 cases); Tauc gap 13% low and 23% (31 cases, and 1 with no value). Over amorphous materials of all sorts, they were 1% high and 2% for 50 bond lengths, and 1% high and 13% for 53 coordination numbers. No formation energy or thermal conductivity was compared.", "properties": {"density": {"bar": "met", "least_change_taken_as_resolved": "12%"}, "Young's modulus": {"bar": "missed, with an error in a change of 21% (23% among films), against a bar of 11% and 64% for predicting no change", "least_change_taken_as_resolved": "26%"}, "refractive index": {"bar": "missed, with an error in a change of 4.1% among films, against a bar of 3.5% and 19% for predicting no change", "least_change_taken_as_resolved": "7%"}, "dielectric constant κ": {"bar": "missed, with an error in a change of 37% (45% among films), against a bar of 15% and 90% for predicting no change", "least_change_taken_as_resolved": "57%"}, "mean bond length": {"bar": "missed, with an error in a change of 2.7% among films, against a bar of 2% and 22% for predicting no change", "least_change_taken_as_resolved": "4%"}, "mean coordination number": {"bar": "missed, with an error in a change of 13% (15% among films), against a bar of 10% and 69% for predicting no change", "least_change_taken_as_resolved": "17%"}}}, "atoms_in_the_cell": {"In": 22, "O": 63, "Sn": 15}, "density_g_per_cm3": 6.717, "youngs_modulus_gpa": 109.27, "mean_coordination": 5.73, "mean_bond_length_angstrom": 2.119, "formation_energy_ev_per_atom": -1.757, "bulk_modulus_gpa": 117.559, "shear_modulus_gpa": 40.618, "failures": [], "structure_from_the_learned_potential": {"cubic_cell_side_angstrom": 10.965, "positions_angstrom": {"In": [[0.613, 8.727, 0.088], [2.522, 3.0, 2.325], [5.326, 2.071, 3.396], [2.655, 7.615, 2.573], [4.873, 7.367, 9.555], [7.904, 0.279, 3.789], [7.474, 7.817, 3.741], [10.815, 3.482, 0.303], [9.559, 0.931, 6.988], [1.668, 0.845, 10.291], [2.2, 0.528, 5.722], [5.161, 9.68, 5.651], [0.846, 3.571, 7.953], [8.086, 7.616, 0.308], [3.076, 10.699, 2.76], [10.749, 6.914, 5.54], [0.087, 0.22, 2.223], [7.804, 9.787, 8.417], [8.756, 0.386, 10.947], [2.746, 6.994, 7.173], [8.477, 3.589, 2.294], [5.21, 1.779, 0.187]], "O": [[3.283, 9.95, 4.696], [9.869, 4.977, 1.577], [4.005, 8.805, 7.332], [1.487, 6.865, 0.911], [9.953, 7.945, 1.223], [0.538, 5.668, 7.136], [9.385, 1.106, 4.914], [1.152, 8.239, 6.451], [4.691, 6.184, 7.747], [1.465, 9.41, 2.057], [10.486, 2.436, 2.308], [4.643, 9.318, 10.268], [4.83, 3.876, 4.322], [7.266, 2.059, 2.845], [6.618, 5.136, 8.68], [1.467, 3.817, 4.004], [4.242, 8.896, 2.243], [4.685, 3.282, 6.906], [8.685, 5.987, 10.117], [9.25, 4.008, 4.354], [6.877, 5.064, 5.826], [10.922, 10.767, 0.074], [3.326, 1.856, 4.03], [0.325, 5.051, 9.755], [6.603, 5.949, 3.055], [5.87, 7.451, 5.409], [9.116, 4.196, 8.266], [3.717, 1.011, 9.865], [3.834, 0.616, 7.037], [7.592, 2.266, 6.802], [9.036, 10.912, 2.072], [5.846, 0.807, 5.041], [6.608, 0.243, 0.054], [4.591, 3.279, 1.611], [7.031, 4.377, 0.825], [8.851, 2.719, 0.053], [3.987, 5.979, 2.72], [10.812, 7.958, 9.175], [8.912, 6.556, 6.912], [1.896, 9.911, 9.243], [8.422, 9.337, 10.293], [4.301, 5.306, 10.571], [1.799, 4.086, 0.775], [4.888, 0.458, 1.957], [2.035, 1.14, 1.445], [6.675, 8.008, 8.437], [10.364, 2.938, 6.437], [0.492, 2.336, 9.593], [2.691, 7.153, 9.317], [8.705, 0.709, 8.844], [0.672, 0.278, 7.149], [7.235, 8.831, 1.941], [9.405, 7.065, 3.951], [1.087, 6.823, 3.763], [2.726, 4.297, 8.769], [0.911, 0.81, 4.081], [7.159, 9.573, 4.765], [3.33, 5.697, 5.523], [6.016, 10.708, 7.742], [5.997, 7.13, 0.369], [5.969, 2.876, 9.524], [9.454, 9.626, 7.101], [1.949, 2.591, 6.459]], "Sn": [[3.1, 3.652, 5.332], [6.772, 6.543, 7.164], [5.725, 1.572, 6.891], [10.02, 6.133, 8.615], [8.523, 3.942, 6.268], [2.208, 5.522, 10.393], [4.731, 4.294, 8.648], [5.669, 9.672, 1.047], [3.967, 10.348, 8.647], [0.355, 9.418, 7.861], [5.41, 5.395, 1.356], [10.787, 2.562, 4.373], [5.164, 5.787, 4.494], [7.787, 4.054, 9.894], [10.667, 6.549, 2.379]]}}, "structure_relaxed_by_dft": {"cubic_cell_side_angstrom": 10.952, "positions_angstrom": {"In": [[0.62, 8.709, 0.088], [2.52, 2.989, 2.311], [5.32, 2.056, 3.408], [2.649, 7.609, 2.601], [4.872, 7.363, 9.537], [7.894, 0.263, 3.781], [7.468, 7.8, 3.75], [10.802, 3.482, 0.292], [9.55, 0.94, 6.978], [1.661, 0.844, 10.277], [2.207, 0.529, 5.725], [5.169, 9.661, 5.663], [0.836, 3.573, 7.932], [8.077, 7.607, 0.317], [3.06, 10.691, 2.779], [10.725, 6.929, 5.54], [0.087, 0.216, 2.216], [7.803, 9.771, 8.402], [8.751, 0.382, 10.932], [2.74, 6.994, 7.16], [8.459, 3.586, 2.284], [5.21, 1.791, 0.19]], "O": [[3.293, 9.921, 4.708], [9.852, 4.974, 1.571], [4.008, 8.794, 7.337], [1.5, 6.854, 0.922], [9.944, 7.932, 1.225], [0.533, 5.672, 7.114], [9.381, 1.094, 4.898], [1.153, 8.247, 6.444], [4.68, 6.175, 7.728], [1.448, 9.395, 2.07], [10.474, 2.425, 2.293], [4.658, 9.311, 10.261], [4.819, 3.866, 4.307], [7.264, 2.067, 2.881], [6.606, 5.125, 8.658], [1.46, 3.81, 3.984], [4.217, 8.89, 2.226], [4.677, 3.291, 6.885], [8.664, 5.979, 10.098], [9.236, 4.006, 4.33], [6.862, 5.053, 5.808], [10.906, 10.746, 0.059], [3.316, 1.842, 4.03], [0.318, 5.055, 9.743], [6.616, 5.916, 3.044], [5.852, 7.444, 5.392], [9.105, 4.198, 8.235], [3.712, 1.01, 9.875], [3.819, 0.635, 7.062], [7.586, 2.264, 6.774], [9.025, 10.887, 2.069], [5.828, 0.804, 5.063], [6.61, 0.261, 0.076], [4.588, 3.278, 1.613], [7.007, 4.342, 0.801], [8.839, 2.711, 0.038], [3.994, 5.983, 2.716], [10.795, 7.952, 9.164], [8.89, 6.568, 6.898], [1.905, 9.894, 9.234], [8.409, 9.32, 10.281], [4.296, 5.284, 10.553], [1.8, 4.08, 0.766], [4.881, 0.461, 1.973], [2.032, 1.132, 1.438], [6.666, 8.001, 8.415], [10.356, 2.939, 6.416], [0.495, 2.338, 9.572], [2.684, 7.154, 9.31], [8.704, 0.708, 8.831], [0.678, 0.299, 7.159], [7.209, 8.823, 1.963], [9.397, 7.059, 3.945], [1.089, 6.807, 3.78], [2.711, 4.296, 8.753], [0.914, 0.794, 4.081], [7.17, 9.556, 4.787], [3.325, 5.702, 5.507], [6.008, 10.698, 7.757], [5.996, 7.107, 0.363], [5.953, 2.84, 9.463], [9.453, 9.612, 7.083], [1.947, 2.594, 6.448]], "Sn": [[3.087, 3.661, 5.316], [6.761, 6.533, 7.148], [5.719, 1.579, 6.918], [10.003, 6.136, 8.601], [8.516, 3.939, 6.242], [2.203, 5.521, 10.379], [4.712, 4.289, 8.631], [5.661, 9.678, 1.057], [3.964, 10.338, 8.651], [0.36, 9.419, 7.858], [5.404, 5.381, 1.35], [10.776, 2.551, 4.357], [5.168, 5.771, 4.484], [7.779, 4.041, 9.864], [10.665, 6.537, 2.38]]}}, "run_times": ["melt and quench on the learned potential PET-MAD-S 1.6 (with VASP's single points, to correct its pressure), 6 runs (100 to 103 atoms): 3,994 to 9,800 s each on 16 vCPUs (AMD EPYC, Intel Xeon).", "r²SCAN+rVV10 relaxation in VASP, 6 runs (100 to 103 atoms): 410 to 5,113 s each on 16 vCPUs (AMD EPYC, Intel Xeon).", "r²SCAN response to a field in VASP, 4 runs (100 to 103 atoms): 1,586 to 3,562 s each on 16 vCPUs (AMD EPYC, Intel Xeon).", "r²SCAN+rVV10 force constants in VASP, 4 runs (100 to 103 atoms): 795 to 1,330 s each on 16 vCPUs (AMD EPYC, Intel Xeon).", "r²SCAN+rVV10 elastic constants in VASP, 6 runs (100 to 103 atoms): 1,342 to 2,544 s each on 16 vCPUs (AMD EPYC, Intel Xeon).", "HSE06 levels in VASP, 4 runs (100 to 103 atoms): 287 to 486 s each on 16 vCPUs (AMD EPYC).", "r²SCAN optical spectrum in VASP, 4 runs (100 to 103 atoms): 1,330 to 2,315 s each on 16 vCPUs (AMD EPYC)."]}